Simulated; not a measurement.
{"fragment": "NiCp2", "formula": "NiC10H10", "abbreviations": {"Cp": "cyclopentadienyl, C5H5"}, "face": "NiSi₂(111)", "about": "Part of a network of reactions for the thermal atomic layer deposition of NiSi2 on itself. The slab was cut from the crystal at rev-vdW-DF2's lattice (a = 5.437 Å), and is 10.9 Å thick, with its lowest 50% of atoms held and Si outermost. In rev-vdW-DF2 it had the lowest surface energy of 18 endings of 9 low-index faces that aren't polar, each in its smallest cell, at chemical potentials midway between those of the film's equilibria with its two neighbouring solids. In rev-vdW-DF2's tests of this slab with Cl, CO and an adatom, a finer k-mesh than the energies' moved an energy of adsorption by up to 0.02 eV (2.5%), a wider cell (where the site was the same) by 0.009 eV (1.1%), and more held layers by 0.01 eV (1.2%), where the percentages are of those energies' mean size.", "method": "Plane-wave PAW DFT. rev-vdW-DF2 made the structures and vibrations, from starts that learned potentials proposed, and r²SCAN+rVV10, optB88-vdW and RPBE are single points on those structures. optB88-vdW is close kin to rev-vdW-DF2, so their agreement shows little, and RPBE has no dispersion, so it binds large fragments too weakly. A star marks what is adsorbed. Each fragment is alone in its cell on a clean face, where a film that grows is crowded and rough. Energies are electronic, with no zero-point energy unless they say so. The slab is Ni48Si96, with its lowest 72 atoms held, in a cell of 1.54 nm² by 30 Å, with a dipole correction. Its k-mesh is 2×2 shifted for structures and 2×2 shifted for energies, which are extrapolated from a Gaussian smearing of 0.2 eV. Each energy had a search for lower electronic states. rev-vdW-DF2's also tested for a magnet, and the other methods have spin only where it found one. Free molecules and solids were relaxed in rev-vdW-DF2 too, in cells and meshes of their own, and each method has one cutoff for them and the slab. Atoms count as bonded within 1.22 times the sum of their covalent radii plus 0.1 Å, and hollows of different stacking aren't told apart. Wavenumbers are with the slab held still, so by the reduced mass the stretch of a bond to one of its atoms is too low, by up to about half where that atom is much the lighter.", "search": "The learned potential PET-MAD relaxed 112 starts, which were made by bringing the free molecule down onto the face, so a form that lies behind a barrier isn't among them. It then tried 96 changes to the lowest. Another learned potential relaxed 144 more starts. DFT relaxed 4 of the proposed structures. Its metal stayed off the slab. ", "known_errors": ["Against 9 binding energies of H, O and small molecules on Ru, Rh and Ir, derived from measurements, the mean absolute error was 0.33 eV (29% of the mean size) in rev-vdW-DF2, 0.49 (43%) in r²SCAN+rVV10, 0.33 (29%) in optB88-vdW and 0.29 (25%) in RPBE. In rev-vdW-DF2, all of them were too strong. RPBE's error is mostly that of NH₃ and two alkanes, which it binds too weakly or not at all. In rev-vdW-DF2, 7 differences between them of over 0.2 eV (0.61 on average) were 25% off, and 100% had the right sign. So rev-vdW-DF2 missed our pass mark (0.2 eV and 25%, with differences under 50% off and 85% right in sign). Trends between faces are barely tested. No measured case had a halogen, a precursor or a large ligand, or was on Mo or a compound.", "In all 26 whole reactions that were checked against tabulated enthalpies (of metal halides, carbonyls and RuO₄), all four methods put the way from the gaseous precursor to the film too far uphill, by a mean 1.6 to 1.9 eV a molecule (47% to 57% of the mean size). Their spread doesn't show this error, and how it's shared among the steps is unknown.", "A random 75 early fragments were searched again, about three times as hard and from another seed. In rev-vdW-DF2 that found a state over 0.1 eV lower (3% of a mean formation energy) in 6 of them, by at most 0.8 eV. The larger ones among them had had about 50 to 65 starts on PET-MAD, where later ones have 112."], "adsorption_energy_eV": {"reaction": "NiCp2(g) → NiCp2*", "unpaired_electrons_in_the_gas": 2, "rev-vdW-DF2": -1.22, "r²SCAN+rVV10": -1.02, "optB88-vdW": -1.25, "RPBE": -0.12, "range": "1.13 eV, 125% of their mean size (0.23 eV without RPBE)", "signs": "agree"}, "formation_energy_eV": {"reaction": "Ni(solid) + 10 CH4(g) → NiCp2* + 15 H2(g)", "rev-vdW-DF2": 11.69, "r²SCAN+rVV10": 13.04, "optB88-vdW": 11.62, "RPBE": 13.84, "range": "2.22 eV, 18% of their mean size (1.42 eV without RPBE)", "signs": "agree"}, "desorption": {"about": "Whole, by detailed balance with an ideal gas, assuming that every collision sticks with no barrier, on 15 sites a nm². It may react sooner. The adsorbate's atoms vibrate harmonically on a rigid slab, with imaginary modes and those under 50 cm⁻¹ raised to that, which understates the entropy of what is loosely bound.", "°C": [200, 300, 400], "rev-vdW-DF2_zero_point_change_on_adsorbing_eV": 0.04, "free_energy_of_adsorption_at_10_Pa_eV": {"rev-vdW-DF2": [0.24, 0.54, 0.84], "r²SCAN+rVV10": [0.44, 0.74, 1.04], "optB88-vdW": [0.22, 0.51, 0.81]}, "log10_rate_constant_per_s": {"rev-vdW-DF2": [6.4, 8.5, 10.0], "r²SCAN+rVV10": [8.5, 10.2, 11.4], "optB88-vdW": [6.1, 8.2, 9.8], "range": [2.4, 2.0, 1.6]}, "unbound_at_this_structure_or_too_weakly_bound_for_a_rate_in": ["RPBE"]}, "in_rev-vdW-DF2": {"bonded": "C to 1 Si (×2)", "bonds_to_the_slab_Å": {"C4–Si(s)": [2.0], "C6–Si(s)": [2.0]}, "own_bonds_Å": {"Ni1–C2": 2.0, "C2–C4": 1.51, "C4–C6": 1.59, "Ni1–C8": 2.0, "C6–C8": 1.51, "Ni1–C10": 1.92, "C2–C10": 1.43, "C8–C10": 1.43, "Ni1–C12": 2.08, "Ni1–C14": 2.1, "C12–C14": 1.43, "Ni1–C16": 2.08, "C14–C16": 1.43, "Ni1–C18": 2.14, "C16–C18": 1.44, "Ni1–C20": 2.14, "C12–C20": 1.44, "C18–C20": 1.42}, "bader_charge_e": -0.92, "bader_charges_e": {"Ni1": 0.57, "C2": -0.1, "C4": -0.51, "C6": -0.52, "C8": -0.1, "C10": -0.12, "C12": -0.12, "C14": -0.11, "C16": -0.12, "C18": -0.1, "C20": -0.1}, "work_function_eV": {"clean": 4.74, "with_it": 4.28}, "largest_move_of_a_slab_atom_Å": 0.26, "wavenumbers_cm-1": "27 31 42 65 71 118 140 188 231 285 318 319 403 419 482 573 587 604 610 724 737 755 774 803 803 818 821 828 845 869 873 892 916 984 1001 1003 1034 1039 1042 1043 1068 1072 1108 1129 1192 1243 1255 1326 1333 1347 1353 1397 1420 2917 2929 3072 3075 3104 3130 3133 3144 3147 3158", "poses_and_their_eV_above_it_on_the_structures_mesh": [["C to 1 Si", -0.02], ["C to 1 Si (×2)", 0.0], ["C to 1 Si (×2)", 0.08]], "structure_Å": "Ni1 0.00 0.00 4.34; C2 -0.41 1.15 2.75; H3 -0.74 2.18 2.89; C4 0.75 0.82 1.83; H5 1.71 1.19 2.21; C6 0.75 -0.77 1.82; H7 1.71 -1.15 2.20; C8 -0.41 -1.11 2.73; H9 -0.75 -2.14 2.85; C10 -1.27 0.02 2.90; H11 -2.33 0.02 3.16; C12 0.96 1.12 5.81; H13 1.27 2.15 5.68; C14 1.74 -0.04 5.50; H15 2.75 -0.05 5.11; C16 0.93 -1.18 5.78; H17 1.21 -2.22 5.63; C18 -0.32 -0.73 6.32; H19 -1.15 -1.37 6.64; C20 -0.31 0.69 6.34; H21 -1.11 1.34 6.67; Si(s) 0.63 1.78 0.07; Si(s) 0.63 -1.70 0.06"}, "run_times": ["a search for a fragment's poses with the learned potential PET-MAD (165 atoms): 1,932 s on 16 vCPUs (AMD EPYC).", "relaxations with a learned potential, and not DFT (165 atoms): 29 s on one shared H100.", "rev-vdW-DF2 relaxation of a slab, 5 runs (144 to 165 atoms): 56 to 1,650 s each on 16 vCPUs (AMD EPYC).", "rev-vdW-DF2 single point on a slab, with a search for lower electronic states, 4 runs (144 to 165 atoms): 43 to 765 s each on 16 vCPUs (AMD EPYC).", "r²SCAN+rVV10 single point on a slab, with a search for lower electronic states, 2 runs (144 to 165 atoms): 229 to 381 s each on 16 vCPUs (AMD EPYC).", "optB88-vdW single point on a slab, with a search for lower electronic states, 2 runs (144 to 165 atoms): 49 to 54 s each on 16 vCPUs (AMD EPYC).", "RPBE single point on a slab, with a search for lower electronic states, 2 runs (144 to 165 atoms): 35 to 44 s each on 16 vCPUs (AMD EPYC).", "rev-vdW-DF2 force constants of an adsorbate by finite differences in the DFT code, 4 runs (165 atoms): 991 to 1,297 s each on 16 vCPUs (AMD EPYC)."]}